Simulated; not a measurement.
{"formula": "Pt2Ge5", "space_group": "C2/c", "property": "orbital make-up of the electronic states", "method": {"name": "r²SCAN, with Löwdin's projections of the states", "program": "our DFT code", "known_error": "In our tests on 61 crystals, our DFT code and VASP agreed within 0.05 eV on a centre and 1 point on a share nine times in ten, but another choice of orbitals often changes a share by 10 to 60% of itself, and typically moves a centre by 0.1 eV, or by 0.3 for an early metal's d and 0.7 for a metal's p."}, "notes": ["Our DFT code projects the states on free atoms' orbitals, made orthogonal by Löwdin's method, and our own script averages over energy, so counts and shares are approximate.", "A shell's centre is the mean energy of the middle 80% of its filled states, over all its element's atoms, and its marks are the means around their 10% and 90% points. Its count includes its share of the bonds, so a formally empty shell has one too.", "Energies are from the Fermi level, and states are counted down to −12 eV, or −17 for Ge 4s and Ge 4p. A shell may have gaps between its marks, so its centre is a mean and needn't be a level. Weight in a distant band can pull a mark far out, and the centre too.", "Densities of states are of both spins, and are converged to about 5%, except beside narrow peaks and in dips. Those at the Fermi level are averaged over about 0.1 eV, so beside a steep edge they take in its tail.", "The rest of the states lies in shells that aren't named, such as most elements' outer s, or in no orbital, as between the atoms. Most metals' empty p shells aren't projected on, so their neighbours' counts and shares take in part of that weight.", "These states are calculated without spin–orbit coupling, which would split Pt 5d."], "values": {"filled_shells": {"Pt 5d": {"electrons_per_atom": 8.8, "centre_eV": -4.4, "lower_mark_eV": -6.7, "upper_mark_eV": -2.5}, "Ge 4s": {"electrons_per_atom": 1.5, "centre_eV": -8.44, "lower_mark_eV": -11.9, "upper_mark_eV": -2.3}, "Ge 4p": {"electrons_per_atom": 2.5, "centre_eV": -4.14, "lower_mark_eV": -9.5, "upper_mark_eV": -0.9}}, "states_at_the_fermi_level_per_eV_per_atom": 0.22, "mean_states_per_eV_per_atom_in_ranges_from_the_fermi_level": {"−1.5 to 0 eV": 0.36, "−0.3 to 0 eV": 0.23, "0 to 0.3 eV": 0.25, "0 to 1.5 eV": 0.31}, "shares_at_the_fermi_level_percent": {"Ge 4p": 59, "Ge 4s": 17, "Pt 5d": 17, "the rest": 6}, "states_at_the_fermi_level_per_eV_per_atom_of_its_element": {"Pt 5d": 0.13, "Ge 4s": 0.054, "Ge 4p": 0.18}}, "structure": {"cell": {"a": 13.409, "b": 6.274, "c": 6.225, "beta": 108.28}, "sites": [["Pt", "8f", 0.1177, 0.2447, 0.1069], ["Ge", "4e", 0, 0.9496, 0.25], ["Ge", "8f", 0.0876, 0.3796, 0.4685], ["Ge", "8f", 0.1961, 0.1247, 0.7708]], "relaxed_in": "r²SCAN", "starting_structure": "a calculated one from the Alexandria database"}, "ground_state": {"method": "r²SCAN", "program": "our DFT code", "energy_above_hull_meV_per_atom": 113, "magnetic_order": "none"}, "notes_on_the_results": {"notes": ["Within 1.5 eV of the Fermi level the density of states, per eV and atom and averaged over about 0.1 eV, is highest (0.48) at the lower end of that range. Within 1.5 eV of the Fermi level it is lowest (0.21) at −0.05 eV."]}, "run_times": {"this_property": ["Our DFT code, r²SCAN single point with density of states (14 atoms, 294 k-points, 1,584-point k-mesh for the density of states): 65 s on 16 vCPUs (AMD EPYC)."]}}